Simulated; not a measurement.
{"formula": "Cd2(SO4)(OH)2", "space_group": "P2_1/c", "property": "orbital make-up of the electronic states", "method": {"name": "r²SCAN, with Löwdin's projections of the states", "program": "our DFT code", "known_error": "In our tests on 61 crystals, our DFT code and VASP agreed within 0.05 eV on a centre and 1 point on a share nine times in ten, but another choice of orbitals often changes a share by 10 to 60% of itself, and typically moves a centre by 0.1 eV, or by 0.3 for an early metal's d and 0.7 for a metal's p."}, "notes": ["Our DFT code projects the states on free atoms' orbitals, made orthogonal by Löwdin's method, and our own script averages over energy, so counts and shares are approximate.", "A shell's centre is the mean energy of the middle 80% of its filled states, over all its element's atoms, and its marks are the means around their 10% and 90% points. Its count includes its share of the bonds, so a formally empty shell has one too.", "What a shell has below the lowest energy that is counted, as in the 2s bands of N, O and F, is left out, so its count can be short.", "In our tests against measurement (in arXiv:1505.05245 and arXiv:2007.11150), r²SCAN put the d states of Zn and Cd 1.6 to 3.2 eV too high.", "Energies are from the valence-band top, and states are counted down to −12 eV, or −17 for Cd 4d. A shell may have gaps between its marks, so its centre is a mean and needn't be a level. Weight in a distant band can pull a mark far out, and the centre too.", "The shares of the highest filled and the lowest empty state are means over any states that are degenerate with them. Those within 0.3 eV can differ, since a flatter band nearby can outweigh that state.", "The remaining notes are on the crystal's structure and ground state.", "The gap in r²SCAN is typically 20 to 30% too narrow, by our tests."], "caution": "Some of these results are doubtful; see the notes after them.", "structure": {"cell": {"a": 6.958, "b": 7.56, "c": 11.439, "beta": 119.86}, "sites": [["Cd", "4e", 0.1553, 0.0353, 0.1676], ["Cd", "4e", 0.3273, 0.1663, 0.5026], ["H", "4e", 0.0775, 0.7146, 0.0457], ["H", "4e", 0.2348, 0.6746, 0.867], ["S", "4e", 0.3097, 0.0082, 0.7819], ["O", "4e", 0.0281, 0.1899, 0.9753], ["O", "4e", 0.1573, 0.5914, 0.312], ["O", "4e", 0.2462, 0.5154, 0.1389], ["O", "4e", 0.3029, 0.2002, 0.8088], ["O", "4e", 0.3199, 0.5687, 0.8756], ["O", "4e", 0.4608, 0.0587, 0.13]], "relaxed_in": "r²SCAN", "starting_structure": "a calculated one from the Materials Project"}, "values": {"filled_shells": {"Cd 4d": {"electrons_per_atom": 9.9, "centre_eV": -5.83, "lower_mark_eV": -6.8, "upper_mark_eV": -4.0}, "H 1s": {"electrons_per_atom": 0.3, "centre_eV": -5.43, "lower_mark_eV": -7.3, "upper_mark_eV": -3.4}, "S 3p": {"electrons_per_atom": 1.2, "centre_eV": -6.25, "lower_mark_eV": -7.3, "upper_mark_eV": -3.5}, "O 2p": {"electrons_per_atom": 5.0, "centre_eV": -2.86, "lower_mark_eV": -6.9, "upper_mark_eV": -0.4}}, "shares_within_0.3_eV_of_the_valence_band_top_percent": {"O 2p": 87, "Cd 4d": 11, "the rest": 2}, "shares_within_0.3_eV_of_the_conduction_band_bottom_percent": {"H 1s": 7, "O 2p": 3, "the rest": 89}, "shares_of_the_highest_filled_state_percent": {"O 2p": 86, "Cd 4d": 12, "the rest": 2}, "shares_of_the_lowest_empty_state_percent": {"H 1s": 7, "O 2p": 1, "the rest": 91}}, "ground_state": {"method": "r²SCAN", "program": "our DFT code", "energy_above_hull_meV_per_atom": 0, "magnetic_order": "none"}, "notes_on_the_results": {"notes": ["The rest of the states lies in shells that aren't named, such as most elements' outer s, or in no orbital, as between the atoms. At the conduction-band bottom it is so large that the named shells are a poor description. Most metals' empty p shells aren't projected on, so their neighbours' counts and shares take in part of that weight."]}, "run_times": {"this_property": ["Our DFT code, r²SCAN single point with density of states (44 atoms, 48 k-points, 384-point k-mesh for the density of states): 82 s on 16 vCPUs (AMD EPYC)."]}}